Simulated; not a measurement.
{"formula": "NdCdGa", "space_group": "P-62m", "property": "relaxed structure and formation energy", "method": {"name": "r²SCAN", "program": "our DFT code", "known_error": "On compounds of trivalent lanthanides with 4f in the core in our tests, it missed measured volumes by 1.5% and five formation enthalpies by 0.1 eV per atom on average. Its competing phases and elements may have used one too. Put on one zero, their energies agreed within 0.13 meV per atom in nine of ten, but about one magnetic run in fifty ended in another state."}, "notes": ["A learned potential took the relaxation's first steps, and DFT finished it. No distortion of lower symmetry was looked for, except any that an order of spins or orbitals brings, so the crystal may be unstable against one.", "The hull is built from a list of measured and predicted phases of these elements, in the same method. Most of those were relaxed by a learned potential and then loosely by DFT, which in a few left the potential's cell as it was.", "The states at the Fermi level are averaged over about 0.1 eV.", "A label such as Ga1 counts that element's sites, in the structure's order.", "The formation energy is relative to double hcp Nd, hcp Cd and α-Ga.", "Nd is calculated as trivalent, with its 4f electrons held in the core, so their moment and levels are left out. Its PAW file is pslibrary's, regenerated with an added f projector that was set by agreement with VASP.", "Holding 4f in the core leaves false steps in formation energy from one lanthanide to the next. The energy above the hull mostly cancels these steps. A frozen 4f shell overstates the lanthanides' contraction. In our r²SCAN tests against measured cells, insulators' volumes were typically 2% too large with Pr or Nd and 1 to 2% too small with Dy to Tm, against 0.5% too large with Y, La or Lu."], "structure": {"cell": {"a": 7.398, "c": 4.486}, "sites": [["Nd", "3f", 0.4208, 0, 0], ["Cd", "3g", 0.7528, 0, 0.5], ["Ga", "1a", 0, 0, 0], ["Ga", "2d", "1/3", "2/3", 0.5]], "relaxed_in": "r²SCAN", "before_relaxation": {"source": "a calculated one from the Materials Project", "space_group": "P-62m", "cell": {"a": 7.396, "c": 4.496}, "sites": [["Nd", "3f", 0.4206, 0, 0], ["Cd", "3g", 0.7529, 0, 0.5], ["Ga", "1a", 0, 0, 0], ["Ga", "2d", "1/3", "2/3", 0.5]]}}, "values": {"formation_energy_eV_per_atom": -0.607, "energy_above_hull_meV_per_atom": 0, "band_gap_eV": 0.0, "states_at_fermi_level_per_eV_per_atom": 0.13, "unenhanced_sommerfeld_coefficient_mJ_per_K2_per_mol_of_atoms": 0.3, "density_g_per_cm3": 7.65, "volume_Å3_per_atom": 23.62, "magnetic_order_without_4f_moments": "none", "dimensions_of_bonding": 3, "is_polar": false, "nearest_neighbours_Å": {"Cd–Ga": 2.84, "Nd–Ga": 3.11}, "neighbours": {"Nd": "5 Ga (1 at 3.11 and 4 at 3.15 Å), 6 Cd (2 at 3.33 and 4 at 3.52 Å) and 4 Nd at 3.84 Å", "Cd": "4 Ga (2 at 2.84 and 2 at 2.89 Å), 2 Cd at 3.17 Å and 6 Nd (2 at 3.33 and 4 at 3.52 Å)", "Ga1": "6 Cd at 2.89 Å and 3 Nd at 3.11 Å", "Ga2": "3 Cd at 2.84 Å and 6 Nd at 3.15 Å"}, "lowest_mixture_of_other_formulas": [{"formula": "NdCd2", "space_group": "P6/mmm", "share_of_atoms": 0.5, "formation_energy_eV_per_atom": -0.4, "structure_is_from": "the Materials Project"}, {"formula": "NdGa2", "space_group": "P6/mmm", "share_of_atoms": 0.5, "formation_energy_eV_per_atom": -0.815, "structure_is_from": "the Materials Project"}], "energy_above_that_mixture_meV_per_atom": 0}, "notes_on_the_results": {"notes": ["Another structure of this formula, one built by analogy in space group P6_3/mmc, lies 46 meV per atom above the crystal.", "The relaxed crystal is itself among the listed phases, one from the Materials Project, and the Materials Project or the COD lists a sample in its space group.", "No lower state came from starting with parallel spins.", "It has no gap, as the valence and conduction bands overlap, by at least 0.48 eV."]}, "run_times": {"relaxation_and_ground_state": ["The learned potential PET-OMat, first guess at the structure, which DFT may not use (9 atoms): 9 s on 4 vCPUs (AMD EPYC).", "Our DFT code, r²SCAN single point, 5 runs (9 atoms): from 12 s (200 k-points, light settings) to 34 s (539 k-points) on 4 vCPUs (AMD EPYC), summing to 2.0 min.", "Our DFT code, r²SCAN relaxation (9 atoms, 225 k-points, 4 steps): 19 s on 4 vCPUs (AMD EPYC).", "Our DFT code, r²SCAN single point with band energies, 2 runs (9 atoms, 243 k-points): 19 s (bands at 116 k-points) and 23 s (bands at 308 k-points) on 16 vCPUs (AMD EPYC).", "Our DFT code, r²SCAN single point with band energies, 2 runs (9 atoms, 243 k-points): 20 s (bands at 8 k-points) and 24 s (bands at 11 k-points) on 4 vCPUs (AMD EPYC).", "Together these used 24 vCPU-minutes."]}}